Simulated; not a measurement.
{"formula": "NaCuTe", "space_group": "P4/nmm", "property": "relaxed structure and formation energy", "method": {"name": "r²SCAN", "program": "dft", "known_error": "On compounds other than oxides and halides in our tests, it missed measured formation enthalpies by 0.06 eV per atom and volumes by 1.6% on average. Its competing phases and elements may have used any of our builds. Put on one zero, their energies agreed within 0.13 meV per atom in nine of ten, but about one magnetic run in fifty ended in another state."}, "notes": ["The values with spin–orbit coupling rest on a further run, with no atom moved. All the others leave it out.", "The hull is built from a list of measured and predicted phases of these elements, in the same method. Most of those were relaxed by a learned potential and then loosely by DFT, which in a few left the potential's cell as it was.", "In our tests the cohesive energies of 22 transition metals missed by 0.4 eV per atom on average, and a compound carries its elements' errors in proportion.", "The formation energy is relative to bcc Na, fcc Cu and trigonal Te.", "A real form can lie above another if it is made at high pressure or temperature. DFT can also misrank two forms, as r²SCAN puts rutile above anatase, and hcp Co above bcc.", "r²SCAN puts Cu's and Ag's filled d levels too high, so such a compound's gap is typically 0.6 to 1.1 eV too narrow, and can close.", "With spin–orbit coupling a gap in r²SCAN is usually too narrow, so it needn't be nearer the real one than the gap without."], "caution": "Some of these results are doubtful; see the notes after them.", "structure": {"origin_choice": 2, "cell": {"a": 4.361, "c": 7.106}, "sites": [["Na", "2c", 0.25, 0.25, 0.3261], ["Cu", "2a", 0.75, 0.25, 0], ["Te", "2c", 0.25, 0.25, 0.7781]], "relaxed_in": "r²SCAN", "before_relaxation": {"source": "a measured one from the Crystallography Open Database", "space_group": "P4/nmm", "origin_choice": 2, "cell": {"a": 4.38, "c": 7.11}, "sites": [["Na", "2c", 0.25, 0.25, 0.334], ["Cu", "2a", 0.75, 0.25, 0], ["Te", "2c", 0.25, 0.25, 0.777]]}}, "values": {"formation_energy_eV_per_atom": -0.583, "energy_above_hull_meV_per_atom": 34, "cohesive_energy_eV_per_atom": 3.0, "band_gap_eV": 1.23, "gap_is_direct": true, "least_direct_gap_eV": 1.23, "density_g_per_cm3": 5.26, "volume_Å3_per_atom": 22.53, "magnetic_order": "none", "formation_energy_with_spin_orbit_eV_per_atom": -0.576, "band_gap_with_spin_orbit_eV": 1.07, "least_direct_gap_with_spin_orbit_eV": 1.07, "dimensions_of_bonding": 3, "is_polar": false, "nearest_neighbours_Å": {"Cu–Te": 2.69, "Na–Te": 3.17}, "neighbours": {"Na": "5 Te (4 at 3.17 and 1 at 3.21 Å) and 4 Cu at 3.18 Å [1 more Te at 3.89 Å]", "Cu": "4 Te at 2.69 Å, 4 Cu at 3.08 Å and 4 Na at 3.18 Å [CuTe₄ tetrahedron]", "Te": "4 Cu at 2.69 Å and 5 Na (4 at 3.17 and 1 at 3.21 Å)"}, "shortest_distances_of_other_pairs_Å": {"Na–Na": 3.95}, "lowest_mixture_of_other_formulas": [{"formula": "Na3Cu4Te4", "space_group": "Pbam", "share_of_atoms": 0.733, "formation_energy_eV_per_atom": -0.534, "structure_is_by_analogy": true}, {"formula": "Na2Te", "space_group": "Fm-3m", "share_of_atoms": 0.2, "formation_energy_eV_per_atom": -1.128, "structure_is_from": "the Materials Project"}, {"formula": "Cu", "share_of_atoms": 0.067}], "energy_above_that_mixture_meV_per_atom": 34}, "measured": ["Measured at an unlisted temperature: a = 4.380 Å and c = 7.110 Å (Zeitschrift für Naturforschung B 33, 370, 1978; COD 7221371). The relaxed volume is 0.9% smaller. In the measured cell, the relaxed fractional coordinates put every atom within 0.06 Å of its measured place.", "Measured: volume 22.73 Å³/atom (diffraction)."], "notes_on_the_results": {"notes": ["A learned potential took the relaxation's first steps, and DFT finished it. Its relaxation looked for no distortion of lower symmetry, except any that an order of spins or orbitals brings. A separate calculation of its harmonic phonons, in the same method, gave an imaginary mode. That may mean that the crystal would distort at 0 K. These values are for the structure as given.", "Through its 5 Te, Na shares edges with 8 Na and 4 Cu, and corners with 4 Na (Na–Te–Na 153°) and 12 Cu. Through its 4 Te, Cu shares edges with 4 Na and 4 Cu, and corners with 12 Na and 4 Cu (Cu–Te–Cu 108°).", "Another structure of this formula, one built by analogy with a form of KCuTe, in space group P6_3/mmc, lies 16 meV per atom below the crystal. That structure has a formation energy of −0.599 eV per atom and 23.9 Å³ per atom, and is listed with 6 atoms in its primitive cell. On its own mesh of k-points, that structure's gap is 1.1 eV in r²SCAN.", "The relaxed crystal is itself among the listed phases, one from the Materials Project, and the Materials Project or the COD lists a sample in its space group.", "No moments survive from a start with parallel spins.", "The band gap is direct, at Γ."]}, "run_times": {"relaxation_and_ground_state": ["r²SCAN single point, 3 runs (6 atoms): from 4 s (75 k-points) to 6 s (294 k-points) on 4 vCPUs (Intel Xeon 6975P-C), summing to 15 s.", "r²SCAN relaxation (6 atoms, 64 k-points, 5 steps): 14 s on 4 vCPUs (Intel Xeon Platinum 8259CL).", "r²SCAN single point with band energies, 2 runs (6 atoms, 64 k-points): 4 s (bands at 12 k-points) and 7 s (bands at 63 k-points) on 4 vCPUs.", "r²SCAN+SOC single point with band energies, 2 runs (6 atoms, 75 k-points): 4 s (bands at 10 k-points) and 4 s (with a search for the band edges over many further k-points) on 16 vCPUs (Intel Xeon).", "Together these used 4.8 vCPU-minutes."]}}